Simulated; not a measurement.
{"formula": "Rb2NaRhH6", "space_group": "P-3m1", "property": "band gap", "method": {"name": "HSE06, without phonons or spin–orbit coupling, but for the values that name the coupling", "program": "dft", "known_error": "In our tests on 13 compounds of Ru, Rh or Os without moments, to which it gave under 2.3 eV, HSE06's gap was always wider than the measured one, by 0.35 eV on average."}, "notes": ["If this gap lies between the filled and the empty d levels of Rh, excitations within that shell can absorb light far below it."], "values": {"band_gap_eV": 4.48, "gap_type": "indirect", "valence_top_at": "Γ", "conduction_bottom_at": "L", "least_direct_gap_eV": 4.51, "least_direct_gap_at": "L", "band_gap_with_spin_orbit_eV": 4.38}, "structure": {"cell": {"a": 6.067, "c": 5.594}, "sites": [["Rb", "2d", "1/3", "2/3", 0.3229], ["Na", "1a", 0, 0, 0], ["Rh", "1b", 0, 0, 0.5], ["H", "6i", 0.1309, 0.8691, 0.6708]], "relaxed_in": "r²SCAN", "starting_structure": "a calculated one from the Alexandria database"}, "ground_state": {"method": "r²SCAN", "program": "dft", "energy_above_hull_meV_per_atom": 0, "band_gap_eV": 3.32, "magnetic_order": "none"}, "notes_on_the_results": {"notes": ["The gap with spin–orbit coupling is HSE06's, less the 0.10 eV that the coupling takes from the gap in r²SCAN on this structure."]}, "run_times": {"this_property": ["HSE06 single point with band energies (10 atoms, 36 k-points, bands at 2 k-points): 9 s on 16 vCPUs (AMD EPYC).", "r²SCAN+SOC single point with band energies (10 atoms, 4×4×4 k-mesh, with a search for the band edges over many further k-points): 6 s on 16 vCPUs (AMD EPYC).", "Together these used 4.0 vCPU-minutes.", "Of these, the runs added for a study of the band edges with spin–orbit coupling (methods run: r²SCAN+SOC) used 96 vCPU-seconds.", "A calculation may also rest on runs that weren't added for it."]}}